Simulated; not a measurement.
{"formula": "ScTi2Ni2", "space_group": "P4/mbm", "property": "relaxed structure and formation energy", "method": {"name": "r²SCAN", "program": "dft", "known_error": "On alloys and other crystals with few anions or none in our tests, it missed measured formation enthalpies by 0.05 eV per atom and volumes by 1.5% on average. Its competing phases and elements may have used any of our builds. Put on one zero, their energies agreed within 0.13 meV per atom in nine of ten, but about one magnetic run in fifty ended in another state."}, "notes": ["A learned potential took the relaxation's first steps, and DFT finished it. No distortion of lower symmetry was looked for, except any that an order of spins or orbitals brings, so the crystal may be unstable against one.", "The hull is built from a list of measured and predicted phases of these elements, in the same method. Most of those were relaxed by a learned potential and then loosely by DFT, which in a few left the potential's cell as it was.", "In our tests the cohesive energies of 22 transition metals missed by 0.4 eV per atom on average, and a compound carries its elements' errors in proportion.", "The states at the Fermi level are averaged over about 0.1 eV.", "The formation energy is relative to hcp Sc (ferromagnetic in r²SCAN, unlike the real metal; the moments lower that metal by about 40 meV per Sc atom), ω-Ti (lower in r²SCAN than its usual form) and ferromagnetic fcc Ni.", "Our list of phases has no other structure of this formula, so none was compared."], "caution": "Some of these results are doubtful; see the notes after them.", "structure": {"cell": {"a": 7.13, "c": 2.996}, "sites": [["Sc", "2a", 0, 0, 0], ["Ti", "4h", 0.1615, 0.6615, 0.5], ["Ni", "4g", 0.3733, 0.8733, 0]], "relaxed_in": "r²SCAN", "before_relaxation": {"source": "a calculated one from the Alexandria database", "space_group": "P4/mbm", "cell": {"a": 7.166, "c": 3.016}, "sites": [["Sc", "2a", 0, 0, 0], ["Ti", "4h", 0.163, 0.663, 0.5], ["Ni", "4g", 0.3736, 0.8736, 0]]}}, "values": {"formation_energy_eV_per_atom": -0.268, "energy_above_hull_meV_per_atom": 105, "cohesive_energy_eV_per_atom": 4.81, "band_gap_eV": 0.0, "states_at_fermi_level_per_eV_per_atom": 0.85, "unenhanced_sommerfeld_coefficient_mJ_per_K2_per_mol_of_atoms": 1.99, "density_g_per_cm3": 5.63, "volume_Å3_per_atom": 15.23, "magnetic_order": "ferromagnetic", "kind_of_order_is_decided_in_this_method": false, "net_moment_μB_per_formula_unit": 0.56, "dimensions_of_bonding": 3, "is_polar": false, "nearest_neighbours_Å": {"Ti–Ni": 2.55, "Sc–Ni": 2.81}, "neighbours": {"Sc": "4 Ni at 2.81 Å, 2 Sc at 3.00 Å and 8 Ti at 3.07 Å", "Ti": "6 Ni (4 at 2.55 and 2 at 2.61 Å), 3 Ti (2 at 3.00 and 1 at 3.26 Å) and 4 Sc at 3.07 Å", "Ni": "6 Ti (4 at 2.55 and 2 at 2.61 Å), 3 Ni (1 at 2.56 and 2 at 3.00 Å) and 2 Sc at 2.81 Å"}, "lowest_mixture_of_other_formulas": [{"formula": "ScTiNi", "space_group": "Pnma", "share_of_atoms": 0.6, "formation_energy_eV_per_atom": -0.355, "structure_is_by_analogy": true}, {"formula": "TiNi", "space_group": "Cmcm", "share_of_atoms": 0.4, "formation_energy_eV_per_atom": -0.4, "structure_is_from": "the Materials Project"}], "energy_above_that_mixture_meV_per_atom": 105}, "notes_on_the_results": {"notes": ["The magnetic order is undecided, since the lowest states are too close to rank with confidence. DFT often gives a metal weak moments that the real one lacks, so this one's may not be real."]}, "run_times": {"relaxation_and_ground_state": ["The learned potential PET-OMat, first guess at the structure, which DFT may not use (10 atoms): 8 s on 4 vCPUs (AMD EPYC).", "r²SCAN single point, 17 runs (10 atoms): from 8 s (288 k-points, light settings) to 44 s (576 k-points, spin-polarised) on 4 vCPUs (Intel Xeon), summing to 6.7 min.", "r²SCAN single point, 12 runs (spin-polarised): from 21 s (10 atoms, 288 k-points, light settings) to 2.0 min (40 atoms, 72 k-points, light settings) on 16 vCPUs, summing to 13 min.", "r²SCAN relaxation (10 atoms, 252 k-points, 5 steps): 16 s on 4 vCPUs (Intel Xeon).", "r²SCAN single point with band energies (10 atoms, 576 k-points, bands at 168 k-points, spin-polarised): 31 s on 16 vCPUs (Intel Xeon).", "Together these used 4.1 vCPU-hours."]}}